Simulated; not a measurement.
{"formula": "HgC3NH4Br2", "space_group": "P-1", "property": "orbital make-up of the electronic states", "method": {"name": "r²SCAN+rVV10, with Löwdin's projections of the states", "program": "our DFT code", "known_error": "In our tests on 61 crystals, our DFT code and VASP agreed within 0.05 eV on a centre and 1 point on a share nine times in ten, but another choice of orbitals often changes a share by 10 to 60% of itself, and typically moves a centre by 0.1 eV, or by 0.3 for an early metal's d and 0.7 for a metal's p."}, "notes": ["Our DFT code projects the states on free atoms' orbitals, made orthogonal by Löwdin's method, and our own script averages over energy, so counts and shares are approximate.", "A shell's centre is the mean energy of the middle 80% of its filled states, over all its element's atoms, and its marks are the means around their 10% and 90% points. Its count includes its share of the bonds, so a formally empty shell has one too.", "Energies are from the valence-band top, and states are counted down to −12 eV, or −17 for Hg 5d. A shell may have gaps between its marks, so its centre is a mean and needn't be a level. Weight in a distant band can pull a mark far out, and the centre too.", "The shares of the highest filled and the lowest empty state are means over any states that are degenerate with them. Those within 0.3 eV can differ, since a flatter band nearby can outweigh that state.", "The rest of the states lies in shells that aren't named, such as most elements' outer s, or in no orbital, as between the atoms. Most metals' empty p shells aren't projected on, so their neighbours' counts and shares take in part of that weight.", "These states are calculated without spin–orbit coupling, which would split Br 4p and Hg 5d.", "The remaining notes are on the crystal's structure and ground state.", "In a crystal of molecules, the gap in r²SCAN+rVV10 was typically 35 to 45% narrower than by G₀W₀ in our tests."], "caution": "Some of these results are doubtful; see the notes after them.", "values": {"filled_shells": {"N 2p": {"electrons_per_atom": 3.6, "centre_eV": -4.36, "lower_mark_eV": -9.8, "upper_mark_eV": -0.8}, "H 1s": {"electrons_per_atom": 0.7, "centre_eV": -5.4, "lower_mark_eV": -11.1, "upper_mark_eV": -3.0}, "Hg 5d": {"electrons_per_atom": 9.9, "centre_eV": -5.65, "lower_mark_eV": -6.3, "upper_mark_eV": -4.3}, "C 2p": {"electrons_per_atom": 2.9, "centre_eV": -5.05, "lower_mark_eV": -9.7, "upper_mark_eV": -1.4}, "Br 4p": {"electrons_per_atom": 5.5, "centre_eV": -1.54, "lower_mark_eV": -4.0, "upper_mark_eV": -0.5}}, "shares_within_0.3_eV_of_the_valence_band_top_percent": {"Br 4p": 57, "N 2p": 18, "C 2p": 8, "Hg 5d": 8, "H 1s": 2, "the rest": 7}, "shares_within_0.3_eV_of_the_conduction_band_bottom_percent": {"N 2p": 28, "C 2p": 23, "Br 4p": 18, "H 1s": 1, "Hg 5d": 1, "the rest": 28}, "shares_of_the_highest_filled_state_percent": {"Br 4p": 67, "N 2p": 12, "Hg 5d": 8, "C 2p": 6, "H 1s": 1, "the rest": 5}, "shares_of_the_lowest_empty_state_percent": {"Br 4p": 23, "N 2p": 20, "C 2p": 15, "H 1s": 2, "Hg 5d": 1, "the rest": 39}}, "structure": {"cell": {"a": 3.994, "b": 9.102, "c": 9.889, "alpha": 100.59, "beta": 98.22, "gamma": 108.29}, "sites": [["N", "2i", -0.0519, 0.1078, 0.1049], ["H", "2i", 0.0228, 0.8977, 0.3159], ["H", "2i", 0.0634, 0.2667, 0.979], ["H", "2i", 0.4202, 0.2024, 0.7817], ["H", "2i", 0.2831, -0.002, 0.6914], ["Hg", "2i", 0.1205, 0.3577, 0.3082], ["C", "2i", 0.09, 0.0396, 0.8803], ["C", "2i", 0.0348, 0.1464, 0.9878], ["C", "2i", 0.1991, 0.0875, 0.7523], ["Br", "2i", 0.2244, 0.5124, 0.8313], ["Br", "2i", 0.4802, 0.727, 0.5251]], "relaxed_in": "r²SCAN+rVV10", "starting_structure": "a measured one from the Crystallography Open Database"}, "ground_state": {"method": "r²SCAN+rVV10", "program": "our DFT code", "energy_above_hull_meV_per_atom": 213, "magnetic_order": "none"}, "notes_on_the_results": {"notes": ["What a shell has below the lowest energy that is counted, as in the 2s bands of N, O and F, is left out, so its count can be short. That limit may run through a band here, so the marks and centres of H 1s may depend on it."]}, "run_times": {"this_property": ["Our DFT code, r²SCAN+rVV10 single point with density of states (22 atoms, 63 k-points, 588-point k-mesh for the density of states): 43 s on 16 vCPUs (AMD EPYC)."]}}